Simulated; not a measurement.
{"formula": "MgAu7", "space_group": "I4/mmm", "property": "optical response and colour of a metal", "method": {"name": "r²SCAN", "program": "our DFT code", "known_error": "In our tests on 21 metals, its reflectance near 633 nm missed the measured one by 4 percentage points in the median, but by 19 to 28 in copper, TiN and AuAl₂, and in an earlier test by 38 in VN."}, "notes": ["The spectrum is that of independent particles, without local fields or spin–orbit coupling. The free electrons' damping isn't calculated, but taken as 0.1 eV. The transitions between bands are smeared by 0.1 eV, and their lifetimes, which would smooth peaks and dips, are left out.", "A reflectance is a flat surface's at normal incidence, and the colour is that of its mirror reflection in daylight. They and ε are means over polarisations. The film is free-standing and has that mean ε, and the sunlight is AM1.5G. The sphere is far smaller than the wavelength, and a value for a range is a mean over photon energy.", "r²SCAN puts the filled d bands of Au too high, so any transitions from them begin too low, in a true metal by some tenths of an eV.", "The lowest plasmon is taken as the first energy at which ε₁ rises through zero with an ε₂ under 2, or under 5 if that zero is sharp."], "structure": {"cell": {"a": 4.081, "c": 16.702}, "sites": [["Mg", "2a", 0, 0, 0], ["Au", "2b", 0, 0, 0.5], ["Au", "4e", 0, 0, 0.2528], ["Au", "8g", 0, 0.5, 0.1222]], "relaxed_in": "r²SCAN", "starting_structure": "a guess, made by putting other elements into another crystal's structure, and relaxing or resizing it with learned potentials"}, "values": {"unscreened_plasma_energy_of_free_electrons_eV": 7.29, "least_unscreened_plasma_energy_over_polarisations_eV": 6.66, "polarisation_of_plasmon_and_onset": "across c", "lowest_plasmon_eV": null, "interband_onset_eV": null, "reflectance_percent": {"450 nm": 45, "550 nm": 68, "633 nm": 87, "650 nm": 87}, "permittivity_at_633_nm": {"ε1": -14, "ε2": 4.5}, "interband_ε2": {"0.5 eV": 61, "0.75 eV": 70, "1 eV": 30, "1.25 eV": 16, "1.5 eV": 8.7, "2 eV": 3.6, "3 eV": 9.1, "5 eV": 4.4}, "plasmonic_quality_−ε1/ε2_at_633_nm": 3.2, "colour_CIELAB": {"L*": 86, "a*": 11, "b*": 22, "C*": 25}, "sunlight_absorbed_by_an_opaque_piece_percent": 22, "daylight_through_a_10_nm_film_percent": 54, "width_of_hyperbolic_range_eV": 0.0, "absorption_of_a_small_sphere_in_water_um2_per_um3": {"400 to 700 nm": 29, "700 to 1350 nm": 1.5}, "mean_interband_ε2_from_800_to_2500_nm": 36}, "ground_state": {"method": "r²SCAN", "program": "our DFT code", "energy_above_hull_meV_per_atom": 0, "magnetic_order": "none"}, "notes_on_the_results": {"notes": ["The free electrons' plasma energy is 7.29 eV (7.6 across c and 6.7 along c). The plasmon is given for light polarised across c, where the crystal conducts best. That polarisation's ε₁ first rises through zero at 5.26 eV, but with an ε₂ of 4.4 that is too damped to count as a plasmon. With such a loss a zero counts only if its width is under a fifth of its energy, and this one's width is more than that energy. That polarisation has no plasmon up to 24 eV.", "Up to 8 eV, the mean ε₂ of the transitions between bands has a local peak of 9.1 at 3.0 eV. For light polarised across c, the ε₂ of the transitions between bands is already over 1 at 0.3 eV, the lowest energy that is looked at, so no onset is given.", "At 633 nm, depending on the polarisation, it reflects 88% across c and 84% along c, a contrast of 3 points by the unrounded values.", "Between 0.5 and 5 eV, a small sphere of it in water absorbs with its most prominent peak at 2.32 eV, where its cross-section for each volume is 49 μm² per μm³ and ε is −4.0 + 4.5i for the polarisation that absorbs most. By 5 eV that cross-section has risen further, to 84. The sphere's plasmon needs ε₁ near −3.5 and a small ε₂.", "From 5.26 eV to 5.50 eV, ε₁ is negative for one polarisation and positive for another. But to count as hyperbolic it has to be larger in size than ε₂ in both, and no such range is 0.05 eV wide. Within that stretch it comes nearest at 5.36 eV, where ε is 0.15 + 4.4i across c and −0.15 + 4.2i along c.", "The remaining notes are on the crystal's structure and ground state.", "An estimate puts this formula's other structure higher. It rests on a stored DFT result in VASP's r²SCAN+D3, shifted by a fit to the scale of our DFT code's r²SCAN. Only the shift depends on a structure that a learned potential relaxed."]}, "run_times": {"this_property": ["Our DFT code, r²SCAN single point with independent-particle optics (8 atoms, 512 k-points, 117 bands, k·p interpolation between the k-points): 68 s on 4 vCPUs (AMD EPYC)."]}}